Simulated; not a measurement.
{"film": "amorphous In–Ga–Zn oxide (In:Ga:Zn = 1:2:1)", "defect": "an oxygen vacancy", "series": "Oxygen vacancies in amorphous In–Ga–Zn oxide (In:Ga:Zn = 1:2:1), from site to site", "method": "Plane-wave PAW DFT in our DFT code, at the one k-point (¼, ¼, ¼) and at the film's own fixed lattice. r²SCAN found the structures, with the middle of a smooth cutoff at 330 eV in the searches and then at 540 eV. HSE06, DD-PBE0 and HISS are single points at those structures, at 510 eV. DD-PBE0 has 1/ε∞ = 0.287 of exact exchange, by the film's calculated ε∞, and HISS is a double range-separated hybrid. An even number of electrons was relaxed without spin, and then tested for a lower magnetic state in r²SCAN, but in the hybrids only at saddles with a narrow gap. \"HSE06, relaxed\" is no single point, but has each structure converged again in HSE06. At each charge DFT relaxed starting structures about the site, and for a full shell that stayed there a learned potential proposed more. The lowest form at the site was taken, which needn't be the lowest in the cell. Where hops were searched, it then settled, step by step, into any lower minimum that it reaches with its electrons kept, either over less than 0.2 eV or, if that minimum is no hop away, by a way no higher than its lowest hop. Values are for the settled form unless they say otherwise. A vacancy lies at that O site of the perfect film which is left over when all O are matched to those by the least movement, so it can move while trapped electrons stay on some of the same metals. An ionised one often settles at another site, and its main level then includes that move. Annealing, which wasn't done, would let an ionised one find lower sites and the glass close up further about it, and so raise its levels. A formation energy has the Fermi level at the conduction edge, counts O from ½O₂ and H from ½H₂ at rest, and has Kumagai and Oba's correction for a charge's images. A level (q/q′) is the Fermi level at which those charges tie. Levels are counted from the same method's conduction edge in the perfect cell, with its atoms at rest, so a negative one is in the gap and a positive one in the band. That edge is at Γ, from a 2×2×2 mesh. Electrons that spread over more than a quarter of the atoms are the band's, and give no value. Atoms' shares and charges, lengths and harmonic wavenumbers are r²SCAN's. A free energy adds the ideal gas and three modes for each atom that comes or goes, and no other change in the film's vibrations or edges. To see whether the glass itself had relaxed, each full shell's form was undone, with any missing O put back in the best of up to 25 holes. A form one hop away wasn't, and may include such a gain. It's the end of one of the lowest few hops, and others may end lower. In, Ga and Zn count as bonded to O within 2.65, 2.35 and 2.5 Å, and to H within 2.45, 2.2 and 2.25. A bond to O is broken or made if it passes that by 0.15 Å on both sides. Coordinates are in Å from the O, the vacant site, the H or the middle of two H.", "film's_making": "The film is modelled by 8 cubic, periodic and stoichiometric cells of 171 atoms, with no surface and no hydrogen of their own. A learned potential cooled each from a melt, at 10 K/ps from 1,900 to 700 K, at no pressure. r²SCAN relaxed the cells to zero pressure, though a cube keeps a shear stress of about 1 GPa, and aged them: it put a vacancy (neutral, and +2) or a proton at each O, or a hydride beside each metal atom, relaxed, undid that and relaxed again, and kept any form that was over 0.04 eV lower with no O–O or metal–metal bond. A wider search can still find lower ones. A sputtered or ALD film isn't made so, and its structure may differ.", "known_errors": "At 34 sites r²SCAN's search was repeated with twice the effort and another seed. Of their 60 forms, 49 kept their energy within 0.05 eV. Seven came out lower, by up to 0.4 eV (about 30% of r²SCAN's gap), and four higher, by up to 0.75. Forms in five compositions were relaxed again in cells eight times as large, in r²SCAN at the lower cutoff and with no new search. Some bare vacancies then gave their electrons to the band, and fell by 0.4 to 1.5 eV (30% of r²SCAN's gap or more), so the small cell can hold forms that a film wouldn't. They were all three neutral ones whose filled level lay within 0.3 eV of the conduction edge, three of 13 from there to 0.7, and seven of nine at +1 within 0.6, but none of 13 deeper forms. With electrons kept at the defect, 39 levels moved by 0.05 eV (root mean square; 4% of that gap), and 81 formation energies by 0.06, but 20 others, in which more than five atoms move over 0.5 Å, by 0.18 (15%). At the same structures, 16 r²SCAN levels differed in VASP by 0.04 eV, and 40 formation energies by 0.07 (root mean squares; 3 and 5% of the gap). From each method's conduction edge, 29 levels lay on average 0.57 eV higher in r²SCAN than in the RPA with G₀W₀'s edge, and 0.40 higher in HSE06 (19 and 14% of G₀W₀'s gap). DD-PBE0's and HISS's differed from the RPA's by 2 and 5% of it (root mean squares), though their gaps are 17% wider. Where the ionised vacancy barely stays at its site, how far it settles depends on the search. ", "lab_check": "We found no measured thermodynamic level or formation energy of this defect in an amorphous film, so those and their trends with composition are unchecked. In crystalline ZnO, each method makes the vacancy deep, with no stable +1 charge, as is observed. Its filled level's depth there was 32% (1.0 eV) less than its absorption peak's energy in HSE06, which misses our bar of 0.8 eV, and 9 to 11% less in DD-PBE0 and HISS. With no bar set, 53 neutral vacancies' filled levels in amorphous InGaZnO₄ were compared with the mean optical depths of states in two sorts of transistor, which were put down to vacancies only by comparison with DFT. On average HSE06's were 17 and 31% too shallow, DD-PBE0's 36 and 13% too deep, and HISS's within 15%. HSE06's gap of amorphous InGaZnO₄ is 21% under measured ones, and DD-PBE0's and HISS's are 8 to 9% over.", "cell": {"atoms": "In18 Ga36 Zn18 O99", "side_Å": 12.83, "film's_density_g/cm³": 5.66}, "site": "cell 3, site 125 (Ga2Zn), an O that was chosen at random, apart from its cell's others", "that_O_in_the_perfect_film": {"its_metals_(and_how_many_O_each_has)": "Ga at 1.79 Å (4 O), Ga at 1.85 Å (4 O), Zn at 2.01 Å (5 O)", "Bader_charge_e": -1.31, "electron's_potential_energy_over_the_mean_at_O_eV": -0.06, "atoms_within_3.5_Å_xyz": "O 0.00 0.00 0.00; Ga -1.55 0.31 -0.83; Ga 1.24 -1.27 -0.53; Zn 0.61 -0.05 1.91; O 1.98 -1.36 1.13; O -1.78 -0.85 -2.30; O 0.39 -2.81 -1.09; O -3.03 0.23 0.26; O -0.49 1.55 2.61; O 2.67 1.45 0.45; O -1.55 1.72 -2.10; O 2.34 -0.94 -1.96; O 1.43 1.86 -2.34; O -1.68 2.84 0.45; O -0.42 -1.43 3.03; Ga 2.11 2.65 -0.78"}, "cell's_gap_eV": {"r²SCAN": 1.67, "HSE06": 2.81, "DD-PBE0": 3.88, "HISS": 3.77, "HSE06, relaxed": 2.84}, "calculated_static_permittivity_in_the_correction": 12.2, "charges": [{"charge": "+2", "starting_structures": "29, of which 6 went to another place or bonding", "film's_change": {"furthest_move": "O by 0.98 Å", "move_over_0.5_Å": "2 O, 1 Zn and 3 Ga", "bonds_broken": "1 In–O, 2 Ga–O and 3 Zn–O", "bonds_made": "2 Ga–O and 2 Zn–O"}, "atoms_within_3.5_Å_xyz": "Zn 0.64 -0.16 2.07; Ga -1.90 0.80 -0.92; O 1.85 -1.32 1.19; O 1.43 -0.62 -2.06; Ga 1.91 -1.66 -0.62; O -1.74 -0.58 -2.20; O -1.55 2.45 0.20; O -0.46 1.39 2.52; O 2.57 1.45 0.46; O 0.58 -2.86 -1.07; O -3.11 0.20 0.30; Zn -0.08 -1.89 -2.66; O -1.58 1.98 -2.31; Zn -2.45 1.61 1.86", "formation_energy_eV": {"r²SCAN": 5.3, "HSE06": 5.56, "DD-PBE0": 6.5, "HISS": 6.67, "HSE06, relaxed": 5.61}, "of_which_the_images'_correction_in_r²SCAN_eV": 0.43, "a_lower_form_one_hop_away": {"hop": "the vacancy moves", "barrier_in_r²SCAN_eV": 0.2, "formation_energy_eV": {"r²SCAN": 3.05, "HSE06": 3.28, "DD-PBE0": 4.22, "HISS": 4.35, "HSE06, relaxed": 3.34}}}, {"charge": "+1", "starting_structures": "4", "trapped_electrons": {"of_the_highest_filled_level": "Ga with 3 O has 42% (and gains 0.59 e), Zn with 4 O has 7% (and gains 0.08 e)", "closest_of_those_metals": "Ga–Zn at 3.42 Å, against 3.51 in the perfect film"}, "film's_change": {"furthest_move": "O by 0.99 Å", "move_over_0.5_Å": "2 O, 1 Zn and 2 Ga", "bonds_broken": "1 In–O, 2 Ga–O and 3 Zn–O", "bonds_made": "1 Ga–O and 2 Zn–O"}, "trapped_electrons'_Kohn–Sham_level_eV": {"r²SCAN": -1.13, "HSE06": -1.75, "DD-PBE0": -2.72, "HISS": -2.41, "HSE06, relaxed": -1.74}, "formation_energy_eV": {"r²SCAN": 4.96, "HSE06": 5.03, "DD-PBE0": 5.52, "HISS": 5.7, "HSE06, relaxed": 5.06}, "of_which_the_images'_correction_in_r²SCAN_eV": 0.1}, {"charge": "0", "starting_structures": "24", "trapped_electrons": {"of_the_highest_filled_level": "Ga with 3 O has 17% (and gains 0.74 e), Ga with 3 O has 11% (and gains 0.49 e), Zn with 4 O has 4% (and gains 0.08 e)", "closest_of_those_metals": "Ga–Ga at 2.58 Å, against 3.23 in the perfect film"}, "film's_change": {"furthest_move": "Ga by 0.33 Å"}, "atoms_within_3.5_Å_xyz": "Ga -1.28 0.12 -0.79; Ga 0.97 -1.13 -0.59; Zn 0.71 -0.05 1.98; O 1.83 -1.31 1.04; O -2.90 0.20 0.23; O -0.40 1.49 2.51; O -1.45 1.63 -2.04; O 2.60 1.45 0.47; O 0.35 -2.82 -1.11; O -1.81 -0.90 -2.33; O 2.24 -0.90 -1.94; O 1.47 1.90 -2.34; O -0.41 -1.43 3.03; O -1.69 2.90 0.48; Zn -2.39 1.67 1.81", "trapped_electrons'_Kohn–Sham_level_eV": {"r²SCAN": -1.6, "HSE06": -2.39, "DD-PBE0": -3.37, "HISS": -3.08, "HSE06, relaxed": -2.4}, "formation_energy_eV": {"r²SCAN": 3.86, "HSE06": 3.75, "DD-PBE0": 3.85, "HISS": 4.22, "HSE06, relaxed": 3.75}, "a_lower_form_one_hop_away": {"hop": "the vacancy moves", "barrier_in_r²SCAN_eV": 1.64, "formation_energy_eV": {"r²SCAN": 3.77, "HSE06": 3.41, "DD-PBE0": 3.43, "HISS": 3.63, "HSE06, relaxed": 3.41}}}], "level_(+2/0)_from_the_conduction_edge_eV": {"r²SCAN": -0.72, "HSE06": -0.9, "DD-PBE0": -1.33, "HISS": -1.22, "HSE06, relaxed": -0.93}, "that_level_with_the_lower_forms_one_hop_away_eV": {"r²SCAN": 0.36, "HSE06": 0.06, "DD-PBE0": -0.4, "HISS": -0.36, "HSE06, relaxed": 0.03}, "stable_charge_at_the_conduction_edge,_before_any_hop": {"r²SCAN": "0", "HSE06": "0", "DD-PBE0": "0", "HISS": "0", "HSE06, relaxed": "0"}, "those_methods_agree_on_it": true, "levels_with_every_charge_at_the_chosen_site_eV": {"(+2/+1)": {"r²SCAN": -0.34, "HSE06": -0.53, "DD-PBE0": -0.98, "HISS": -0.96, "HSE06, relaxed": -0.55}, "(+1/0)": {"r²SCAN": -1.1, "HSE06": -1.28, "DD-PBE0": -1.68, "HISS": -1.48, "HSE06, relaxed": -1.31}}, "correlation_energy_U_there,_the_second_electron's_level_less_the_first's_eV": {"r²SCAN": -0.77, "HSE06": -0.75, "DD-PBE0": -0.7, "HISS": -0.52, "HSE06, relaxed": -0.76}, "notes": ["In r²SCAN, HSE06 and relaxed HSE06, the other charge is the stable one after that hop."], "note_on_the_runs": "A run of rough relaxations has up to four, with the time of all and the steps of the longest.", "run_times": ["rough r²SCAN relaxations of a search, in our DFT code, 34 runs (170 to 171 atoms): 50 to 720 s each on 8 vCPUs (AMD EPYC).", "relaxations with a learned potential, and not DFT, 2 runs (170 atoms): 7 to 9 s each on one shared H100.", "r²SCAN relaxation and single point, in our DFT code, 3 runs (170 atoms): 205 to 328 s each on 8 vCPUs (AMD EPYC).", "single points in HSE06, DD-PBE0, HISS, with the search for lower states, in our DFT code, 4 runs (170 to 171 atoms): 39 to 68 s each on one H200.", "HSE06 relaxation and single point, in our DFT code, 4 runs (170 to 171 atoms): 21 to 41 s each on one H200.", "rough r²SCAN relaxations of a search, in our DFT code (170 atoms): 335 s on 4 vCPUs (Intel Xeon).", "the molecule O₂ in each method, in our DFT code (2 atoms): 88 s on one H200.", "r²SCAN force constants by finite differences, in our DFT code (171 atoms): 197 s on 8 vCPUs (AMD EPYC).", "r²SCAN relaxation and single point, in our DFT code (171 atoms): 15 s on one H200.", "single points in r²SCAN, HSE06, DD-PBE0, HISS, with the search for lower states, in our DFT code (171 atoms): 118 s on one H200.", "single points in HSE06, with the search for lower states, in our DFT code (171 atoms): 37 s on one H200."]}